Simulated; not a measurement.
{"formula": "V2Pd6Au", "space_group": "C2/m", "property": "relaxed structure and formation energy", "method": {"name": "r²SCAN", "program": "dft", "known_error": "On magnetic metals in our tests, it missed measured formation enthalpies by 0.08 eV per atom and volumes by 2% on average. Its competing phases and elements may have used any of our builds. Put on one zero, their energies agreed within 0.13 meV per atom in nine of ten, but about one magnetic run in fifty ended in another state."}, "notes": ["A learned potential took the relaxation's first steps, and DFT finished it. No distortion of lower symmetry was looked for, except any that an order of spins or orbitals brings, so the crystal may be unstable against one.", "The values with spin–orbit coupling rest on a further run, with no atom moved and the spins started along c. All the others leave it out.", "The hull is built from a list of measured and predicted phases of these elements, in the same method. Most of those were relaxed by a learned potential and then loosely by DFT, which in a few left the potential's cell as it was.", "In our tests the cohesive energies of 22 transition metals missed by 0.4 eV per atom on average, and a compound carries its elements' errors in proportion.", "The states at the Fermi level are averaged over about 0.1 eV.", "A label such as Pd1 counts that element's sites, in the structure's order.", "The formation energy is relative to bcc V, fcc Pd (ferromagnetic in r²SCAN, unlike the real metal; the moments lower that metal by about 10 meV per Pd atom) and fcc Au.", "Our list of phases has no other structure of this formula, so none was compared.", "r²SCAN can give a metal moments that are too large, or that the real one lacks, and can choose the wrong order."], "values": {"formation_energy_eV_per_atom": -0.247, "energy_above_hull_meV_per_atom": 10, "cohesive_energy_eV_per_atom": 4.4, "band_gap_eV": 0.0, "states_at_fermi_level_per_eV_per_atom": 0.68, "unenhanced_sommerfeld_coefficient_mJ_per_K2_per_mol_of_atoms": 1.59, "density_g_per_cm3": 11.59, "volume_Å3_per_atom": 14.92, "magnetic_order": "antiferromagnetic", "kind_of_order_is_decided_in_this_method": true, "net_moment_μB_per_formula_unit": 0.0, "formation_energy_with_spin_orbit_eV_per_atom": -0.251, "band_gap_with_spin_orbit_eV": 0.0, "states_at_fermi_level_with_spin_orbit_per_eV_per_atom": 0.68, "dimensions_of_bonding": 3, "is_polar": false, "nearest_neighbours_Å": {"V–Pd": 2.68, "Pd–Au": 2.74, "Pd–Pd": 2.74}, "neighbours": {"V": "10 Pd at 2.68 to 2.85 Å and 2 Au at 2.83 Å [cuboctahedron]", "Pd1": "3 V (1 at 2.72 and 2 at 2.74 Å), 1 Au at 2.74 Å and 8 Pd at 2.74 to 2.80 Å [cuboctahedron]", "Pd2": "3 V (2 at 2.68 and 1 at 2.69 Å) and 9 Pd at 2.74 to 2.81 Å [cuboctahedron]", "Pd3": "5 Pd (1 at 2.75 and 4 at 2.76 Å), 4 V (2 at 2.77, 1 at 2.84 and 1 at 2.85 Å) and 3 Au at 2.77 Å [cuboctahedron]", "Au": "8 Pd (2 at 2.74 and 6 at 2.77 Å) and 4 V at 2.83 Å [cuboctahedron]"}, "shortest_distances_of_other_pairs_Å": {"V–V": 3.89, "Au–Au": 3.89}, "lowest_mixture_of_other_formulas": [{"formula": "VPd3", "space_group": "I4/mmm", "share_of_atoms": 0.533, "formation_energy_eV_per_atom": -0.278, "structure_is_from": "the Materials Project"}, {"formula": "VPd6Au5", "space_group": "Immm", "share_of_atoms": 0.267, "formation_energy_eV_per_atom": -0.175, "structure_is_by_analogy": true}, {"formula": "VPd2", "space_group": "Immm", "share_of_atoms": 0.2, "formation_energy_eV_per_atom": -0.314, "structure_is_from": "the Materials Project"}], "energy_above_that_mixture_meV_per_atom": 10}, "structure": {"cell": {"a": 8.778, "b": 3.893, "c": 8.287, "beta": 108.51}, "sites": [["V", "4i", 0.3254, 0, 0.7658], ["Pd", "4i", 0.0015, 0, 0.3316], ["Pd", "4i", 0.3312, 0, 0.4431], ["Pd", "4i", 0.3328, 0, 0.1114], ["Au", "2a", 0, 0, 0]], "relaxed_in": "r²SCAN", "before_relaxation": {"source": "a calculated one from the Alexandria database", "space_group": "C2/m", "cell": {"a": 8.832, "b": 3.863, "c": 8.38, "beta": 108.33}, "sites": [["V", "4i", 0.3232, 0, 0.7625], ["Pd", "4i", 0.0024, 0, 0.3289], ["Pd", "4i", 0.3289, 0, 0.4408], ["Pd", "4i", 0.3314, 0, 0.1124], ["Au", "2a", 0, 0, 0]]}}, "run_times": {"relaxation_and_ground_state": ["The learned potential PET-OMat, first guess at the structure, which DFT may not use (9 atoms): 8 s on 4 vCPUs (AMD EPYC).", "r²SCAN single point, 2 runs (9 atoms): 9 s (72 k-points, spin-polarised) and 16 s (320 k-points, light settings) on 4 vCPUs (AMD EPYC).", "r²SCAN single point, 18 runs (spin-polarised): from 13 s (9 atoms, 400 k-points, light settings) to 62 s (36 atoms, 96 k-points, light settings) on 16 vCPUs, summing to 8.7 min.", "r²SCAN relaxation, 2 runs (spin-polarised, 5 steps): 23 s (9 atoms, 288 k-points) and 42 s (18 atoms, 168 k-points) on 16 vCPUs (AMD EPYC).", "r²SCAN single point with band energies, 2 runs (18 atoms, 360 k-points, bands at 218 k-points, spin-polarised): 1.8 to 2.2 min each on 16 vCPUs (AMD EPYC).", "r²SCAN single point with density of states (18 atoms, 72 k-points, 576-point k-mesh for the density of states, spin-polarised): 69 s on 16 vCPUs (AMD EPYC).", "r²SCAN+SOC single point with density of states (18 atoms, 72 k-points, 576-point k-mesh for the density of states): 4.4 min on 16 vCPUs (AMD EPYC).", "Together these used 5.2 vCPU-hours."]}}